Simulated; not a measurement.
{"formula": "GaN", "space_group": "F-43m", "property": "the electronic and static permittivities, Born charges and optical vibrations at Γ", "method": {"name": "the dielectric response, starting from the crystal as relaxed in revPBE", "program": "our DFT code", "run_in": "revPBE", "as_run": ["Our DFT code calculated the response to a field and the vibrations at Γ by perturbation theory in revPBE, for the relaxed crystal. The k-mesh may be coarse for the vibrations. It wasn't refined further, since a small error in their forces would change the static permittivity by under 4%."], "by_quantity": ["birefringence: revPBE, of the electrons alone, at long wavelengths; in size", "refractive index: revPBE, of the electrons alone, at long wavelengths"], "in_general": "Perturbation theory gives the electronic permittivity and, except in most magnets, the Born charges. Where it can't take the ground state's functional, another stands in. Harmonic vibrations give the ions' part. Against measurements, r²SCAN's electronic permittivity was typically 5% off (HSE06's 2%), at worst 31% high or 66% low, and the top frequency 3%. Across 120 crystals, r²SCAN's static permittivity was typically 4% off below 20, and 21% above. Our DFT code gives the electrons' response and force constants. A repeat uses VASP. Our own scripts take slopes where runs give only forces or Berry phases, impose symmetry and sum rules, find the modes, and apply Gonze and Lee's formulas.", "caveats": ["In our tests r²SCAN's ε∞ was 7% above measurement in GaAs, but 29% in Cu₂O, whose band edge has d states."]}, "notes": ["Our DFT code calculated the response to a field and the vibrations at Γ by perturbation theory in revPBE, for the relaxed crystal. The k-mesh may be coarse for the vibrations. It wasn't refined further, since a small error in their forces would change the static permittivity by under 4%."], "caution": "Some of these results are doubtful; see the notes after them.", "values": {"electronic_permittivity": 6.24, "static_permittivity": 11.2, "refractive_index": 2.498, "birefringence": 0, "lowest_optical_vibration_at_Γ_in_cm⁻¹": 507, "highest_vibration_at_Γ_without_the_longitudinal_shift_in_cm⁻¹": 507, "highest_vibration_at_Γ_with_the_longitudinal_shift_in_cm⁻¹": 681}, "structure": {"cell": {"a": 4.574}, "sites": [["Ga", "4a", 0, 0, 0], ["N", "4c", 0.25, 0.25, 0.25]], "relaxed_in": "revPBE", "starting_structure": "a calculated one from the Open Quantum Materials Database"}, "notes_on_the_results": {"notes": ["Electronic permittivity ε∞, with the ions held: 6.24. Well below the gap and above the vibrations, the mean gives a refractive index of 2.498. In revPBE, whose gaps are usually too narrow, the least direct gap is only 1.46 eV, so the index and the figures that follow from it may be too large. In our tests r²SCAN's ε∞ was 7% above measurement in GaAs, but 29% in Cu₂O, whose band edge has d states.", "Born charges in e, as means over directions: Ga +2.70, N −2.70.", "Static permittivity, with the ions free and the cell held: 11.2. The ions' part comes from the vibration at 507 cm⁻¹, whose kinetic energy is 83% N and 17% Ga.", "Optical vibrations at Γ, without the longitudinal shift, in cm⁻¹: 507* (×3). Those marked * are infrared-active. With the field that a long polar wave brings, the highest frequency in any direction is 681 cm⁻¹."], "on_the_method": {"caveats": ["In revPBE, whose gaps are usually too narrow, the least direct gap is only 1.46 eV, so the index and the figures that follow from it may be too large."]}}, "run_times": {"this_calculation": ["Our DFT code, revPBE DFPT Γ-point phonons, permittivity and Born charges with their ground state (2 atoms, 10×10×10 k-mesh, 10×10×10 k-mesh for the field's response in a reduced basis): 22 s on 4 vCPUs (AMD EPYC)."]}}